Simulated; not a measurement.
{"formula": "SrGeO3", "space_group": "Pm-3m", "property": "relaxed structure and ground state", "method": {"name": "RPBE", "program": "dft", "in_general": "The crystal is relaxed with density functional theory in a plane-wave PAW code, using RPBE, a GGA functional, with spin. DFT starts from a learned potential's guess (PET-MAD or PET-OMat) where that lies near the starting structure, and from the starting structure too where the guess goes far. A few collinear magnetic orders are tried wherever a moment survives, and the relaxation keeps the starting symmetry unless such an order lowers it. All this is at 0 K, for perfectly ordered crystals, without zero-point energy, spin–orbit coupling, a Hubbard U or long-range dispersion forces."}, "values": {"volume_Å3_per_atom": 11.79, "density_g_per_cm3": 5.87, "formation_energy_eV_per_atom": -1.949, "band_gap_eV": 0.0, "magnetic_order": "none"}, "structure": {"cell": {"a": 3.892}, "sites": [["Sr", "1a", 0, 0, 0], ["Ge", "1b", 0.5, 0.5, 0.5], ["O", "3c", 0, 0.5, 0.5]], "relaxed_in": "RPBE", "starting_structure": "a measured one from the Crystallography Open Database", "before_relaxation": {"space_group": "Pm-3m", "cell": {"a": 3.797}, "sites": [["Sr", "1a", 0, 0, 0], ["Ge", "1b", 0.5, 0.5, 0.5], ["O", "3c", 0, 0.5, 0.5]]}}, "measured": ["Measured at 298 K: a = 3.797 Å (Nakatsuka et al., Journal of Mineralogical and Petrological Sciences 113, 280, 2018; COD 1551299). That crystal was made under high pressure. The relaxed volume is 7.7% larger."], "notes_on_the_results": {"notes": ["Relaxed SrGeO₃: space group Pm-3m, 5 atoms in the primitive cell, 11.79 Å³ per atom, 5.87 g/cm³", "Neighbours: Sr has 12 O at 2.75 Å [SrO₁₂ cuboctahedron]. Ge has 6 O at 1.95 Å [GeO₆ octahedron]. O has 2 Ge at 1.95 Å (180° apart) and 4 Sr at 2.75 Å. The shortest Sr–Ge distance is 3.37 Å, Sr–Sr 3.89 Å and Ge–Ge 3.89 Å.", "Formation energy: −1.949 eV per atom, from fcc Sr (space group Fm-3m, ferromagnetic in RPBE, unlike the real metal), Ge (space group Fd-3m) and O₂ molecules.", "Magnetism: no moments survive from a start with parallel spins.", "Band gap (RPBE): none, as the valence and conduction bands overlap, by at least 0.44 eV. The density of states at the Fermi level, averaged over about 0.1 eV, is 0.03 per eV per atom."]}, "run_times": {"this_calculation": ["The learned potential PET-MAD, first guess at the structure, which DFT may not use (5 atoms): 11 s on 4 vCPUs (Intel Xeon).", "RPBE single point, 4 runs (5 atoms): from 4 s (256 k-points, spin-polarised) to 5 s (1,458 k-points) on 4 vCPUs (AMD EPYC), summing to 17 s.", "RPBE relaxation, 2 runs (5 atoms): 5 s (500 k-points, 5 steps) and 6 s (686 k-points, 4 steps) on 4 vCPUs (AMD EPYC).", "RPBE single point with band energies, 3 runs (5 atoms, 686 k-points): from 4 s (bands at 11 k-points) to 8 s (bands at 416 k-points) on 4 vCPUs (AMD EPYC), summing to 18 s.", "Together these used 3.8 vCPU-minutes."]}}